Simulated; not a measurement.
{"material": "Ag₃Sn with Zn on 5 of 18 Ag sites and Ga on 1 of 6 Sn sites", "family": "alloyed compounds of solder joints and wire bonds", "design": {"compound": "Ag3Sn", "pad_additive": "Zn", "pad_percent": 30, "solder_additive": "Ga", "solder_percent": 20}, "formula": "Ag13Zn5Sn5Ga", "started_from": "a measured structure of the plain compound (Fairhurst and Cohen, Acta Crystallographica B, 1972; Crystallography Open Database 9011118)", "space_group_of_that_start": "Pmmn", "method": "r²SCAN, at 0 K, with the cell and atoms relaxed and without spin–orbit coupling", "check_against_measurements": {"summary": "For plain compounds the change of volume passed its check against diffraction, where differences between two missed by 1.6 percentage points (root mean square, 106 crystals), or 2.1 for those of Fe and Co (19). So did an additive's effect on it in alloys without Fe or Co, missing by 0.8 in 10 series. The heat was compared with calorimetry on 52 crystals, and on 11 additions, whose effects it missed by 3.7 kJ for each mole of atoms, against a bar of 2.5, and the energy above rivals is unchecked.", "properties": {"change of volume": {"bar": "missed, with an error in an additive's effect of 1.01 percentage points in alloys with Fe or Co, the only ones that missed, against a bar of 1 and 1.7 for predicting no change", "least_change_taken_as_resolved": "2.2 percentage points"}, "heat of reaction": {"bar": "missed, with an error in a change of 11 kJ for each mole of atoms, against a bar of 8 and 27 for predicting no change", "least_change_taken_as_resolved": "11.1 kJ/mol of atoms"}}}, "warnings": "The compound is in the lowest of the ordered structures that were tried, which isn't always the one that is known, and it may form only when hot or under pressure. Most measured compounds of Cu, Ni, Fe and Co give out more heat than is calculated, so a positive heat needn't mean that one doesn't form. The rivals are the elements and a list of binary compounds, calculated in the same way, with no solid solutions or ternary compounds. Phonons aren't tested.", "volume_change_on_forming_from_the_solid_elements_percent": -3.81, "heat_of_formation_kJ_per_mole_of_atoms": 3.0, "energy_above_its_rivals_kJ_per_mole_of_atoms": 4.87, "rivals_lowest_mixture_by_shares_of_the_atoms": {"Sn": 0.071, "Ga": 0.042, "Ag3Sn": 0.549, "Ag5Zn8": 0.339}, "largest_move_of_an_atom_on_relaxing_angstrom": 0.25, "largest_strain_of_the_cells_shape_percent": 2.9, "passes_the_test_of_stability": true, "test_of_stability": "On relaxing, no atom moves by over 0.6 Å and the cell's shape strains by at most 12%. The crystal also lies at most 5 kJ for each mole of atoms above its rivals, or, if the compound without additives already lies above its own rivals, at most 5 kJ more than that.", "volume_cubic_angstrom_per_atom": 18.191, "density_g_per_cm3": 9.1, "structure_before_relaxing": {"cell_angstrom": [[7.021, 0.0, 0.0], [3.2263, 6.8959, 0.0], [0.5684, 1.5698, 9.0454]], "symbols": ["Ag", "Ag", "Ag", "Ag", "Zn", "Ag", "Sn", "Sn", "Zn", "Ag", "Zn", "Ag", "Ag", "Ag", "Ga", "Sn", "Ag", "Ag", "Zn", "Ag", "Zn", "Ag", "Sn", "Sn"], "fractional_positions": [[0.88513, 0.05743, 0.94257], [0.11487, 0.44257, 0.05743], [0.30793, 0.72103, 0.02897], [0.35873, 0.44563, 0.30437], [0.4746, 0.3877, 0.8623], [0.5254, 0.1123, 0.1377], [0.72087, 0.38957, 0.11043], [0.27913, 0.11043, 0.88957], [0.5518, 0.7241, 0.2759], [0.78153, 0.10923, 0.39077], [0.9746, 0.3877, 0.3623], [0.0254, 0.1123, 0.6377], [0.14127, 0.05437, 0.19563], [0.19207, 0.77897, 0.47103], [0.38753, 0.05623, 0.44377], [0.9458, 0.7771, 0.2229], [0.21847, 0.39077, 0.60923], [0.4482, 0.7759, 0.7241], [0.64127, 0.05437, 0.69563], [0.69207, 0.77897, 0.97103], [0.80793, 0.72103, 0.52897], [0.85873, 0.44563, 0.80437], [0.0542, 0.7229, 0.7771], [0.61247, 0.44377, 0.55623]]}, "structure_after_relaxing": {"cell_angstrom": [[6.966, -0.0653, 0.145], [3.1369, 6.9214, 0.1246], [0.7368, 1.6535, 9.0464]], "symbols": ["Ag", "Ag", "Ag", "Ag", "Zn", "Ag", "Sn", "Sn", "Zn", "Ag", "Zn", "Ag", "Ag", "Ag", "Ga", "Sn", "Ag", "Ag", "Zn", "Ag", "Zn", "Ag", "Sn", "Sn"], "fractional_positions": [[0.87379, 0.06521, 0.93774], [0.12131, 0.43727, 0.06164], [0.30622, 0.72249, 0.02731], [0.35894, 0.43704, 0.30707], [0.48399, 0.38624, 0.86828], [0.5226, 0.10742, 0.14586], [0.7219, 0.39001, 0.11607], [0.2788, 0.1183, 0.88487], [0.52083, 0.74258, 0.26519], [0.76741, 0.10053, 0.40352], [1.00547, 0.35611, 0.36434], [0.02877, 0.11129, 0.62917], [0.13284, 0.05106, 0.19739], [0.19853, 0.7815, 0.4704], [0.38822, 0.05246, 0.44106], [0.93252, 0.76429, 0.23305], [0.21697, 0.39022, 0.60406], [0.45823, 0.79271, 0.71022], [0.6484, 0.05569, 0.69908], [0.68966, 0.78223, 0.96822], [0.81324, 0.73062, 0.53835], [0.84666, 0.45482, 0.79959], [0.06664, 0.71851, 0.78011], [0.61805, 0.45142, 0.54739]]}, "additives_sites": "One ordered arrangement, the lowest that the learned potential PET-MAD found on relaxing candidates. It also gave the starting volume.", "run_times": ["search of arrangements with the learned potential PET-MAD (24 atoms): 156 s on 16 vCPUs (Intel Xeon).", "r²SCAN relaxation of the cell (24 atoms): 1,236 s on 16 vCPUs (Intel Xeon).", "r²SCAN relaxation of the cell (24 atoms): 813 s on 60 vCPUs (Intel Xeon).", "r²SCAN bands in the DFT code (24 atoms): 112 s on 60 vCPUs (AMD EPYC)."]}